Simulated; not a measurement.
{"formula": "WMnFeAl", "space_group": "F-43m", "property": "relaxed structure and formation energy", "method": {"name": "r²SCAN", "program": "dft", "known_error": "On alloys and other crystals with few anions or none in our tests, it missed measured formation enthalpies by 0.05 eV per atom and volumes by 1.5% on average. Its competing phases and elements may have used any of our builds. Put on one zero, their energies agreed within 0.13 meV per atom in nine of ten, but about one magnetic run in fifty ended in another state."}, "notes": ["A learned potential took the relaxation's first steps, and DFT finished it. No distortion of lower symmetry was looked for, except any that an order of spins or orbitals brings, so the crystal may be unstable against one.", "The values with spin–orbit coupling rest on a further run, with no atom moved. All the others leave it out.", "The hull is built from a list of measured and predicted phases of these elements, in the same method. Most of those were relaxed by a learned potential and then loosely by DFT, which in a few left the potential's cell as it was.", "In our tests the cohesive energies of 22 transition metals missed by 0.4 eV per atom on average, and a compound carries its elements' errors in proportion.", "The states at the Fermi level are averaged over about 0.1 eV.", "Our list of phases has no other structure of this formula, so none was compared.", "r²SCAN puts the magnetic metals Cr, Fe and Co too low in energy beside many of their compounds, so one that has been made can seem unstable, most of all where that element is among its competing phases. In our tests, the formation energies of CoSb, Co₂P, Zr₂Co, HfCo₂, FeGe, FeSi and Cr₃Si lay about 0.1 to 0.2 eV per atom above measured ones, but those of Pt's alloys with Cr or Fe (CrPt₃, FePt, FePt₃ and Fe₃Pt) lay about as far below."], "values": {"formation_energy_eV_per_atom": -0.087, "energy_above_hull_meV_per_atom": 88, "cohesive_energy_eV_per_atom": 4.95, "band_gap_eV": 0.0, "states_at_fermi_level_per_eV_per_atom": 0.09, "unenhanced_sommerfeld_coefficient_mJ_per_K2_per_mol_of_atoms": 0.2, "density_g_per_cm3": 10.85, "volume_Å3_per_atom": 12.3, "magnetic_order": "none", "formation_energy_with_spin_orbit_eV_per_atom": -0.08, "band_gap_with_spin_orbit_eV": 0.0, "states_at_fermi_level_with_spin_orbit_per_eV_per_atom": 0.08, "dimensions_of_bonding": 3, "is_polar": false, "nearest_neighbours_Å": {"Mn–Al": 2.52, "W–Fe": 2.52, "W–Mn": 2.52}, "neighbours": {"W": "4 Fe at 2.52 Å, 4 Mn at 2.52 Å and 6 Al at 2.91 Å", "Mn": "4 W at 2.52 Å, 4 Al at 2.52 Å and 6 Fe at 2.91 Å", "Fe": "4 W at 2.52 Å, 4 Al at 2.52 Å and 6 Mn at 2.91 Å", "Al": "4 Mn at 2.52 Å, 4 Fe at 2.52 Å and 6 W at 2.91 Å"}, "lowest_mixture_of_other_formulas": [{"formula": "Fe3Al", "space_group": "R-3m", "share_of_atoms": 0.333, "formation_energy_eV_per_atom": -0.188, "structure_is_from": "our own calculations"}, {"formula": "MnAl", "space_group": "P4/mmm", "share_of_atoms": 0.25, "formation_energy_eV_per_atom": -0.324, "structure_is_from": "the Materials Project"}, {"formula": "W", "share_of_atoms": 0.25}, {"formula": "Mn3Al", "space_group": "I4/mmm", "share_of_atoms": 0.167, "formation_energy_eV_per_atom": -0.186, "structure_is_from": "our own calculations"}], "energy_above_that_mixture_meV_per_atom": 88}, "structure": {"cell": {"a": 5.817}, "sites": [["W", "4a", 0, 0, 0], ["Mn", "4c", 0.25, 0.25, 0.25], ["Fe", "4d", 0.75, 0.75, 0.75], ["Al", "4b", 0.5, 0.5, 0.5]], "relaxed_in": "r²SCAN", "before_relaxation": {"source": "a calculated one from the Open Quantum Materials Database", "space_group": "F-43m", "cell": {"a": 5.849}, "sites": [["W", "4a", 0, 0, 0], ["Mn", "4c", 0.25, 0.25, 0.25], ["Fe", "4d", 0.75, 0.75, 0.75], ["Al", "4b", 0.5, 0.5, 0.5]]}}, "notes_on_the_results": {"notes": ["The formation energy is relative to bcc W, antiferromagnetic δ-Mn (lower in r²SCAN than its usual form), ferromagnetic bcc Fe and fcc Al.", "This is the lowest state found from 14 collinear starts. With the two compared states relaxed and with the full k-points, the best magnetic state is antiferromagnetic, with moments of up to 2.3 μB, and lies 6.9 meV per Mn or Fe atom higher.", "It has no gap, as the valence and conduction bands overlap, by at least 0.28 eV.", "With spin–orbit coupling it has no gap, as the valence and conduction bands overlap by at least 0.29 eV. Without it there is none, as they overlap by at least 0.28 eV. The two overlaps come from different k-points, so a change in them needn't all be the coupling's."]}, "run_times": {"relaxation_and_ground_state": ["The learned potential PET-OMat, first guess at the structure, which DFT may not use (4 atoms): 7 s on 4 vCPUs (AMD EPYC).", "r²SCAN single point, 2 runs (4 atoms, spin-polarised): 9 s (6×6×6 k-mesh) and 10 s (8×8×8 k-mesh, light settings) on 4 vCPUs (AMD EPYC).", "r²SCAN relaxation, 3 runs (4 atoms): from 14 s (9×9×9 k-mesh, spin-polarised, 6 steps) to 18 s (16×16×16 k-mesh, 4 steps) on 4 vCPUs (AMD EPYC), summing to 47 s.", "r²SCAN relaxation (8 atoms, 360 k-points, spin-polarised, 6 steps): 16 s on 16 vCPUs (AMD EPYC).", "r²SCAN single point, 16 runs: from 5 s (4 atoms, 9×9×9 k-mesh, light settings) to 48 s (16 atoms, 216 k-points, spin-polarised, light settings) on 4 vCPUs (AMD EPYC), summing to 5.1 min.", "r²SCAN single point with band energies, 4 runs (4 atoms, 1,024 k-points): from 5 s (bands at 11 k-points) to 16 s (bands at 468 k-points) on 4 vCPUs (AMD EPYC), summing to 36 s.", "r²SCAN single point with density of states (4 atoms, 14×14×14 k-mesh): 10 s on 4 vCPUs (AMD EPYC).", "r²SCAN+SOC single point with density of states (4 atoms, 14×14×14 k-mesh): 10 s on 16 vCPUs (AMD EPYC).", "r²SCAN+SOC single point with band energies (4 atoms, 14×14×14 k-mesh, bands at 10 k-points): 20 s on 4 vCPUs (AMD EPYC).", "Together these used 37 vCPU-minutes."]}}